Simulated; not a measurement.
{"property": "core-level binding energies and their shifts (XPS)", "surface": "bare AlN(10-10)", "species": "B2H6 (diborane), after a reaction on the surface. 1 of its B is bonded to 1 N of the surface; 1 of its B is bonded to 1 Al of the surface. It has rearranged. Within the adsorbate 1 B–H bond opened.", "structure_from": "r²SCAN+rVV10 in our DFT code relaxed it, after a search with a learned potential. That search was for the whole adsorbate and met this product on the way, so other products may lie lower, and the barrier to it wasn't calculated. In that functional it lies at -2.51 eV from the clean slab and the free adsorbate.", "series": ["Core levels of the products of the adsorption of B2H6 on the bare nonpolar faces of hexagonal semiconductors, changing the compound"], "slab": "The slab was cut from the bulk crystal, with 4 bilayers and a bare, relaxed back. The lowest 2 are held. Here its cell has 48 Al, 48 N, 2 B and 6 H in all, on 0.93 nm², which makes 1.08 of the added species per nm².", "definition": "A binding energy is the energy that takes one electron out of that atom's core shell, with the other electrons relaxed and the nuclei held, as in the main line of an X-ray photoelectron spectrum (XPS). It counts from the clean face's vacuum level, with the substrate's own lines held where they are on the clean face, as spectra are aligned in practice. A measured spectrum counts from the sample's Fermi level, and so lies several eV lower, so it's the distances between the lines here, the substrate's included, that compare with one. A shift is this line less the other, so that a positive one is a higher binding energy. Its initial-state part is the change in the depth of the shell's Kohn–Sham level without a hole, and its final-state part is the rest, which is negative where the hole is better screened. Satellites, multiplets and vibrations are left out.", "method": "Plane-wave PAW DFT in VASP 6.6.1, in r²SCAN, HSE06 and PBEsol, all on that one structure, with a cutoff of 450 eV, real-space projectors, Gaussian smearing of 0.05 eV, the Γ point, and the Coulomb kernel cut off across the vacuum. The PAW files are Al_GW, N_GW, B and H. Each energy is the difference of two self-consistent total energies, with and without the hole (ΔSCF). The hole is spherical and has no spin, and the rest of the core is frozen. The runs have no spin. The electron leaves the slab. Our own classical correction turns the thin slab, with a hole in every cell, into a thick solid with one hole. It treats the hole as a charge in a layered dielectric (after Komsa and Pasquarello, Phys. Rev. Lett. 110, 095505, 2013), whose permittivity is the slab's own answer to a field in r²SCAN. With a hole the bands' fillings are held, with few or no empty bands, so VASP's warnings of too few bands and of their order are expected. The energy is minimised until a step gains under 3 meV, or for at most 16 steps (twice, if those still gain over 30), in PBEsol from the ground state's orbitals, and then in each other functional from the last one's. That aims at the state which grows out of the ground state, though where the hole pulls an empty level down, electrons can drift into it. Charges are Bader's, from critic2, and count the hole's own. They're only a rough guide to a shift, since a hole makes its atom's basin swell, and the border between two atoms of one element moves easily. So a species' gain of Bader electrons overstates what the hole draws from the slab, most of all where its atom is bonded to the surface. A bond here is a distance within about 0.4 Å of the sum of two covalent radii.", "scale": "The calculation gives only differences, so each functional is made to match one measured line of each element, which no shift depends on: B 1s at 199.98 eV in BCl3 gas (as given by Beach, 1985); Al 2p3/2 at 72.7 eV from the Fermi level in aluminium (as given by Preobrajenski et al., 2021), with HSE06 made to match r²SCAN on AlCl3 gas instead; N 1s at 405.52 eV in NH3 gas (as given by Jana and Herbert, 2023). ", "known_errors": "Our lab check was on OH, water and small molecules on oxides, half of them on TiO₂. r²SCAN missed 14 measured shifts between two lines of one element in one sample by 0.30 eV on average, or 11% of their mean size (HSE06 by 0.31 eV and PBEsol by 0.29 eV), and by 1.1 at most, and had the right sign in 14 of the 14 of 0.2 eV or more. It missed 4 distances between lines of unlike elements by 0.34 eV on average, or 0.16% (HSE06 by 0.26 eV and PBEsol by 0.53 eV), and by 0.5 at most. That met our own marks. It had no case like this one, with such a species on this sort of substrate, so these values' errors may be larger. The scale of Al is set in a metallic crystal, and carries over to other materials less well. On such scales r²SCAN's binding energies of gases were off from measurements by -0.1 to +0.1 eV for Sn, -1.2 to -0.3 eV for Ti, -1.1 to -0.3 eV for Cr, +0.3 to +0.4 eV for Fe and +0.2 to +0.9 eV for Co (at most 0.3%), and no other element was tested. A distance between such a line and another element's has that error too, and shifts between like compounds should be surer. On the molecules by which we chose the PAW files, r²SCAN's shifts differed on average from those of all-electron PySCF, whose whole core relaxes, by 0.10 eV for B (3%; 5 molecules; 0.12 eV in the final-state part alone), 0.15 eV for Al (6%; 6 molecules; 0.09 eV in the final-state part alone) and 0.04 eV for N (1%; 8 molecules; 0.02 eV in the final-state part alone). In tests on a few insulators and semiconductors, a line moved by 0.03 eV on average and 0.16 at most with the holes twice as far apart, at the same coverage (21 holes, in PBEsol); by 0.03 eV on average and 0.10 at most with a thicker slab (9 holes, in PBEsol); by 0.01 eV on average and 0.08 at most with a finer k-mesh (15 holes, in PBEsol); by 0.03 eV on average and 0.13 at most with a cutoff of 600 eV and exact projectors (9 holes, in r²SCAN). Between our thin slabs of one compound, the distance of the substrate's own lines from each other varies by up to about 0.4 eV (0.7 in SrTiO₃). No shift of a surface species from a free molecule was checked against measurements, and such a one also has the error of the face's vacuum level. The lines are for this coverage, and include the field of the species in the other cells. In three PBEsol tests outside metals, a quarter of the coverage moved a line by 0.14 to 0.37 eV, or 14 to 27% of the species' change to the vacuum level. A line also depends on its structure: bonds 0.02 Å shorter moved one molecule's Hf 4f by 0.22 eV.", "substrate": {"about": "Its own lines are of a hole on one atom near the clean slab's middle, which is only 4 Å under its outermost atoms, moved by their initial-state shifts to the mean of that element's atoms there.", "binding_energy_eV": {"Al 2p3/2": {"r²SCAN": 77.53, "HSE06": 77.4, "PBEsol": 77.48}, "N 1s": {"r²SCAN": 401.11, "HSE06": 401.12, "PBEsol": 401.35}}, "electronic_permittivity_in_the_slab's_middle_in_r²SCAN": 4.4, "change_of_the_vacuum_level_from_the_clean_face's_in_r²SCAN_eV": 0.28}, "lines": [{"line": "B 1s", "atom": "B1", "which_is": "B in B2H6, bonded to 3 H, and to N of the surface", "atoms_like_it_with_itself": 1, "bond_lengths_ang": {"H": [1.2, 1.26, 1.39], "surface N": [1.51]}, "height_over_the_clean_face's_outermost_heavy_atom_ang": 1.3, "binding_energy_eV": {"r²SCAN": 194.89, "HSE06": 194.75, "PBEsol": 195.07}, "shifts": [{"from": "free B2H6's B bonded to 4 H and B", "eV": {"r²SCAN": -1.91, "HSE06": -1.9, "PBEsol": -1.94}, "initial-state_part_in_r²SCAN_eV": 0.13, "final-state_part_in_r²SCAN_eV": -2.04}], "in_r²SCAN": {"bader_charge_without_and_with_the_hole_e": [1.91, 0.34], "species'_gain_of_bader_electrons_with_the_hole": 0.7, "correction_for_the_hole's_images_already_included_eV": 3.54}}, {"line": "B 1s", "atom": "B2", "which_is": "B in B2H6, bonded to 4 H, and to Al of the surface", "atoms_like_it_with_itself": 1, "bond_lengths_ang": {"H": [1.19, 1.22, 1.23, 1.3], "surface Al": [2.35]}, "height_over_the_clean_face's_outermost_heavy_atom_ang": 2.3, "binding_energy_eV": {"r²SCAN": 194.36, "HSE06": 194.19, "PBEsol": 194.54}, "shifts": [{"from": "free B2H6's B bonded to 4 H and B", "eV": {"r²SCAN": -2.45, "HSE06": -2.45, "PBEsol": -2.47}, "initial-state_part_in_r²SCAN_eV": -0.33, "final-state_part_in_r²SCAN_eV": -2.12}], "in_r²SCAN": {"bader_charge_without_and_with_the_hole_e": [1.74, -0.1], "species'_gain_of_bader_electrons_with_the_hole": 0.2, "correction_for_the_hole's_images_already_included_eV": 3.66}}, {"line": "Al 2p3/2", "atom": "Al3", "which_is": "surface Al bonded to 3 N, and to B of the species", "atoms_like_it_with_itself": 1, "bond_lengths_ang": {"N": [1.86, 1.87, 1.87], "species B": [2.35]}, "height_over_the_clean_face's_outermost_heavy_atom_ang": 0.0, "binding_energy_eV": {"r²SCAN": 78.95, "HSE06": 78.86, "PBEsol": 78.79}, "shifts": [{"from": "the substrate's own line", "eV": {"r²SCAN": 1.41, "HSE06": 1.46, "PBEsol": 1.31}, "initial-state_part_in_r²SCAN_eV": 1.25, "final-state_part_in_r²SCAN_eV": 0.16}], "in_r²SCAN": {"bader_charge_without_and_with_the_hole_e": [2.4, 2.6], "correction_for_the_hole's_images_already_included_eV": 3.33}}, {"line": "N 1s", "atom": "N4", "which_is": "surface N bonded to 3 Al, and to B of the species", "atoms_like_it_with_itself": 1, "bond_lengths_ang": {"Al": [1.87, 1.88, 1.88], "species B": [1.51]}, "height_over_the_clean_face's_outermost_heavy_atom_ang": 0.0, "binding_energy_eV": {"r²SCAN": 401.66, "HSE06": 401.68, "PBEsol": 401.87}, "shifts": [{"from": "the substrate's own line", "eV": {"r²SCAN": 0.55, "HSE06": 0.56, "PBEsol": 0.51}, "initial-state_part_in_r²SCAN_eV": 0.11, "final-state_part_in_r²SCAN_eV": 0.44}], "in_r²SCAN": {"bader_charge_without_and_with_the_hole_e": [-2.36, -1.75], "correction_for_the_hole's_images_already_included_eV": 3.36}}], "agreement_of_the_functionals": {"shifts_whose_sign_they_agree_on": 4, "shifts_whose_sign_they_disagree_on": 0, "their_mean_span": "0.07 eV, or 4% of the shifts' mean size"}, "clean_face's_top_atoms'_binding_energies_in_r²SCAN_eV": ["N bonded to 3 Al, 0.0 Å deep: 400.17", "Al bonded to 3 N, 0.2 Å deep: 78.31", "Al bonded to 4 N, 0.8 Å deep: 77.14", "N bonded to 4 Al, 0.8 Å deep: 401.69"], "structure": {"about": "In Å, with z along the outward normal. The atoms with lines are numbered, and the rest of the species and the slab's nearest atoms follow.", "cell_ang": [[10.556, 0.0, 0.0], [-4.685, 8.773, 0.0], [0.0, 0.0, 23.0]], "atoms": ["B1 0.00 0.00 0.00", "B2 1.32 -1.58 0.98", "Al3 1.34 -2.08 -1.32", "N4 0.44 -0.45 -1.37", "H 1.51 -1.87 2.12", "H 0.52 -2.36 0.46", "H 2.36 -1.51 0.34", "H 0.08 1.25 0.19", "H 0.91 -0.34 0.99", "H -1.05 -0.39 0.43", "N 2.98 -1.95 -2.19", "N 0.30 -3.39 -2.16", "Al -1.23 -0.72 -2.20", "Al 1.59 0.79 -2.19", "Al -1.01 2.32 -1.45", "Al 4.03 -0.59 -1.55", "N -2.26 -1.97 -1.39", "N 0.67 2.44 -2.22", "N -2.06 0.97 -2.18", "Al -1.43 -3.51 -1.56", "N -0.90 -1.20 -4.01", "N 1.82 0.25 -4.00", "Al -0.79 5.14 -2.11", "Al 0.00 -2.87 -4.01", "Al 2.71 -1.42 -4.02", "N 3.20 0.96 -1.36", "Al -3.50 3.69 -2.10", "N -1.86 3.88 -1.33", "Al 1.69 3.82 -1.56", "Al 0.18 0.05 -4.88"]}, "run_times": ["the ground state of a slab in VASP, in PBEsol and then r²SCAN and then HSE06, with its answer to a field (104 atoms): 510 s on 16 vCPUs (AMD EPYC).", "a core hole of a slab in VASP, in PBEsol and then r²SCAN and then HSE06, 4 runs (104 atoms): 240 to 262 s each on 16 vCPUs (AMD EPYC, Intel Xeon)."]}